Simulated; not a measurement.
{"fragment": "SiHCl3", "formula": "SiHCl3", "covered_by": "Cl*, 8 in the cell, or 6.9 a nm²", "face": "NiSi(111)", "about": "Part of a network of reactions for the thermal atomic layer deposition of NiSi on itself. The slab was cut from the crystal at rev-vdW-DF2's lattice (a = 5.156, b = 3.364, c = 5.600 Å), and is 8.2 Å thick, with its lowest 57% of atoms held and Ni and Si outermost. In rev-vdW-DF2 it had the lowest surface energy, by only 1 to 3%, of 39 endings of 9 low-index faces that aren't polar, each in its smallest cell, at chemical potentials midway between those of the film's equilibria with its two neighbouring solids. In rev-vdW-DF2's tests of this slab with Cl, CO and an adatom, a finer k-mesh than the energies' moved an energy of adsorption by up to 0.01 eV (0.8%), a wider cell (where the site was the same) by 0.009 eV (0.7%), and more held layers by 0.03 eV (2.3%), where the percentages are of those energies' mean size.", "method": "Plane-wave PAW DFT in our DFT code. rev-vdW-DF2 made the structures and vibrations, from starts that learned potentials proposed, and r²SCAN+rVV10, optB88-vdW and RPBE are single points on those structures. optB88-vdW is close kin to rev-vdW-DF2, so their agreement shows little. RPBE has no dispersion, so it binds large fragments too weakly, to the slab and to each other. A star marks what is adsorbed. Energies are electronic, with no zero-point energy unless they say so. PET-MAD ran with D3 dispersion. The slab is Ni42Si48, with its lowest 51 atoms held, in a cell of 1.16 nm² by 27.5 Å, with a dipole correction. Its k-mesh is 2×2 shifted for structures and 3×3 shifted for energies, which are extrapolated from a Gaussian smearing of 0.2 eV. Each energy had a search for lower electronic states. rev-vdW-DF2's also tested for a magnet, and the other methods have spin only where it found one. In a bond or a structure the slab's atoms are marked (s) and the layer's (l), and z is from the slab's highest atom under the layer alone. Atoms count as bonded within 1.22 times the sum of their covalent radii plus 0.1 Å, and hollows of different stacking aren't told apart. Wavenumbers are with the slab held still, so by the reduced mass the stretch of a bond to one of its atoms is too low, by up to about half where that atom is much the lighter. The layer is held still too, so the stretch of a heavy atom's bond to one of its light atoms can be several times too low. The layer's copies are spectators, and whatever the equation names is added to them. Every structure has that same count, which stay whole on the slab but are arranged anew, and its energy is taken against the layer alone, as its own search arranged it, which needn't be the lowest way. What is added can squeeze the spectators into the rest of a small cell, which can cost more than on a wide face at this coverage. Only a metal atom that is added, bare or in a complex, may bond to spectators, and not if one of its ligands is their like. Any other bond to one counts as another species, and so as another step. Whether such a layer would form, or last at a process's temperature, isn't tested here.", "the_layer_alone_in_rev-vdW-DF2": {"copies_by_their_bonds": {"Cl to 1 Si": 6, "Cl to 1 Ni and 1 Si": 2}}, "known_errors": ["Against 9 binding energies of H, O and small molecules on Ru, Rh and Ir, derived from measurements, the mean absolute error was 0.33 eV (29% of the mean size) in rev-vdW-DF2, 0.49 (43%) in r²SCAN+rVV10, 0.33 (29%) in optB88-vdW and 0.29 (25%) in RPBE. In rev-vdW-DF2, all of them were too strong. RPBE's error is mostly that of NH₃ and two alkanes, which it binds too weakly or not at all. In rev-vdW-DF2, 7 differences between them of over 0.2 eV (0.61 on average) were 25% off, and 100% had the right sign. So rev-vdW-DF2 missed our pass mark (0.2 eV and 25%, with differences under 50% off and 85% right in sign). Trends between faces are barely tested. No measured case had a halogen, a precursor or a large ligand, or was on Mo or a compound.", "That check is of clean faces. Among spectators only two values were checked, water's binding among O on Ru and CO's barrier to burning among O on Rh (with 0.44 of a layer, against the measured 0.5), and the mean absolute error was 0.18 eV (20% of the mean size) in rev-vdW-DF2, 0.33 (37%) in r²SCAN+rVV10, 0.18 (21%) in optB88-vdW and 0.27 (30%) in RPBE. These are too few for a pass.", "A lower arrangement may exist. A fragment that is no step's reactant has seldom had such a start.", "Of 161 random states and tops on covered faces, a search twice as long from another seed found one lower by over 0.1 eV for 29 (18%), by 1.12 eV at most, and only a higher one for 25. It found one for 1 of the 2 that had none.", "In 14 random cases with no spin in the narrower cells, VASP's r²SCAN+rVV10 gave the saddles' heights over their two ends within 0.008 eV of this program's on average (1.0% of their mean size), and 0.04 eV at worst."], "search": "The learned potential PET-MAD relaxed 56 starts, and then 32 changes to the lowest. The starts brought the free molecule down onto the layer or into a hole in it, or took its poses from the clean face, so a lower form may lie behind a barrier. Another learned potential relaxed the lowest again. DFT relaxed 5 of the proposed structures.", "reaction": "SiHCl3(g) → SiHCl3*", "its_energy_eV": {"covered": {"rev-vdW-DF2": -0.38, "r²SCAN+rVV10": -0.4, "optB88-vdW": -0.52, "RPBE": 0.22, "range": "0.74 eV, 195% of their mean size (0.14 eV without RPBE)", "signs": "differ, but only by RPBE's"}, "clean": {"rev-vdW-DF2": -0.4, "r²SCAN+rVV10": -0.42, "optB88-vdW": -0.5, "RPBE": 0.21}}, "rise_from_the_clean_face_eV": {"rev-vdW-DF2": 0.03, "r²SCAN+rVV10": 0.03, "optB88-vdW": -0.02, "RPBE": 0.01, "range": "0.05 eV, of values near zero (0.05 eV without RPBE)", "signs": "too near zero to tell"}, "in_rev-vdW-DF2": {"bonded": "it lies clear of the slab", "bonded_on_the_clean_face": "no bond to the slab", "bonds_to_the_slab_Å": "none, and the nearest contact is 3.27 Å", "own_bonds_Å": {"Cl1–Si2": 2.04, "Si2–H3": 1.48, "Si2–Cl4": 2.04, "Si2–Cl5": 2.04}, "bader_charge_e": -0.0, "bader_charges_e": {"Cl1": -0.73, "Si2": 2.8, "H3": -0.62, "Cl4": -0.73, "Cl5": -0.73}, "work_function_eV": {"the_layer_alone": 5.57, "with_it": 5.75}, "wavenumbers_cm-1": "10 14 32 34 39 49 165 166 239 467 566 566 762 768 2203", "to_the_nearest_spectators_Å": ["Cl1–Cl(l) 3.61", "Cl5–Cl(l) 3.64", "Cl4–Cl(l) 3.67"], "structure_Å": "Cl1 0.00 0.00 4.99; Si2 -0.96 1.60 4.15; H3 -1.23 1.32 2.73; Cl4 0.22 3.26 4.32; Cl5 -2.72 1.92 5.14; Cl(l) 0.78 -1.53 1.82; Cl(l) -4.45 1.59 1.96; Cl(l) 2.59 4.74 1.93"}, "run_times": ["a search for a fragment's layers with the learned potential PET-MAD (106 atoms): 2,197 s on 16 vCPUs (AMD EPYC).", "anneals by molecular dynamics, and relaxations with a learned potential, and not DFT (98 atoms): 112 s on one shared H100.", "relaxations with a learned potential, and not DFT, 2 runs (98 to 103 atoms): 1 to 2 s each on one shared H100.", "rev-vdW-DF2 relaxation of a slab in our DFT code, 10 runs (98 to 103 atoms): 67 to 741 s each on 16 vCPUs (AMD EPYC, Intel Xeon).", "rev-vdW-DF2 single point on a slab in our DFT code, with a search for lower electronic states, 4 runs (98 to 103 atoms): 77 to 470 s each on 16 vCPUs (AMD EPYC, Intel Xeon).", "a search for a fragment's poses with the learned potential PET-MAD (95 atoms): 574 s on 16 vCPUs (AMD EPYC).", "a search for a fragment's poses among spectators with the learned potential PET-MAD (103 atoms): 358 s on 16 vCPUs (AMD EPYC).", "r²SCAN+rVV10 single point on a slab in our DFT code, with a search for lower electronic states, 2 runs (98 to 103 atoms): 129 to 251 s each on 16 vCPUs (AMD EPYC, Intel Xeon).", "optB88-vdW single point on a slab in our DFT code, with a search for lower electronic states, 2 runs (98 to 103 atoms): 49 to 130 s each on 16 vCPUs (AMD EPYC, Intel Xeon).", "RPBE single point on a slab in our DFT code, with a search for lower electronic states, 2 runs (98 to 103 atoms): 59 to 84 s each on 16 vCPUs (Intel Xeon).", "rev-vdW-DF2 force constants of an adsorbate by finite differences in our DFT code (103 atoms): 1,118 s on 16 vCPUs (Intel Xeon)."]}